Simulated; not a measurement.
{"formula": "SiNF", "space_group": "Pmn2_1", "property": "Seebeck coefficient against doping and temperature", "of": {"carriers": "holes"}, "method": {"name": "Boltzmann equation at a constant relaxation time, on r²SCAN's bands with spin–orbit coupling and without rVV10", "program": "The DFT code and BoltzTraP2 26.3.1", "known_error": "In our only tests with gaps over 1 eV in r²SCAN, on three oxides and TiCoSb, whose gaps reach 2.2 eV, it fell short of all 14 measured coefficients, typically by a third."}, "notes": ["BoltzTraP2 interpolated the bands from 503 k-points that symmetry leaves distinct, and misses further points near the edges by about 1 meV.", "Each mass is that of one parabolic band with as many holes and the same conductivity or Seebeck coefficient.", "The values without an axis are for grains of all orientations side by side.", "While one sign of carrier conducts, the coefficient depends on how the relaxation time changes with energy, and not on its length. The second set of values has scattering in proportion to the density of states, which in doped crystals missed measurements by more, nearly always falling short, and sometimes had the wrong sign.", "Doping only moves the Fermi level in the static crystal's bands, which is crude at 10²¹ per cm³. Phonon drag and polarons are left out, and whether the crystal can be so doped or so heated isn't calculated.", "The remaining notes are on the crystal's structure and ground state.", "The gap in r²SCAN+rVV10 is typically 20 to 30% too narrow, by our tests."], "caution": "Some of these results are doubtful; see the notes after them.", "values": {"net_doping_per_cm3": [1e+18, 1e+19, 1e+20, 1e+21], "seebeck_coefficient_microvolt_per_K": {"300 K": [602, 405, 215, 76], "600 K": [701, 503, 308, 136], "900 K": [759, 561, 364, 180]}, "seebeck_coefficient_with_scattering_by_density_of_states_microvolt_per_K": {"300 K": [544, 347, 162, 35], "600 K": [638, 440, 246, 83], "900 K": [695, 497, 301, 124]}, "seebeck_coefficient_by_axis_microvolt_per_K": {"a": {"300 K": [608, 410, 222, 89], "600 K": [722, 524, 330, 164], "900 K": [798, 600, 404, 223]}, "b": {"300 K": [598, 401, 210, 61], "600 K": [682, 484, 288, 108], "900 K": [727, 529, 331, 142]}, "c": {"300 K": [603, 405, 216, 77], "600 K": [702, 504, 309, 137], "900 K": [759, 560, 364, 179]}}, "conductivity_over_relaxation_time_1e18_per_ohm_m_s": {"300 K": [0.02, 0.2, 1.9, 17], "600 K": [0.017, 0.17, 1.7, 16], "900 K": [0.016, 0.16, 1.6, 14]}, "conductivity_over_relaxation_time_by_axis_1e18_per_ohm_m_s": {"a": {"300 K": [0.0041, 0.041, 0.4, 3.9], "600 K": [0.004, 0.04, 0.4, 4.0], "900 K": [0.0041, 0.041, 0.41, 4.2]}, "b": {"300 K": [0.0076, 0.075, 0.73, 5.8], "600 K": [0.0062, 0.062, 0.6, 4.8], "900 K": [0.0049, 0.049, 0.48, 4.0]}, "c": {"300 K": [0.047, 0.47, 4.6, 40], "600 K": [0.042, 0.42, 4.2, 38], "900 K": [0.038, 0.38, 3.8, 35]}}, "fermi_level_below_the_valence_band_top_eV": {"300 K": [-0.12, -0.06, 0.01, 0.14], "600 K": [-0.29, -0.17, -0.05, 0.11], "900 K": [-0.49, -0.31, -0.13, 0.08]}, "conductivity_mass_in_electron_masses": {"300 K": [1.4, 1.4, 1.5, 1.7], "600 K": [1.6, 1.6, 1.6, 1.8], "900 K": [1.8, 1.8, 1.8, 2.0]}, "seebeck_mass_in_electron_masses": {"300 K": [2.3, 2.3, 2.4, 2.6], "600 K": [2.5, 2.5, 2.5, 2.7], "900 K": [2.6, 2.6, 2.6, 2.7]}, "highest_power_factor_over_relaxation_time_1e10_W_per_m_K2_s": {"300 K": 10, "600 K": 29, "900 K": 47}, "doping_at_that_power_factor_per_cm3": {"300 K": 3e+20, "600 K": 1e+21, "900 K": 1e+21}, "seebeck_coefficient_at_that_power_factor_microvolt_per_K": {"300 K": 130, "600 K": 136, "900 K": 180}, "gap_of_these_bands_eV": 5.95}, "structure": {"cell": {"a": 2.892, "b": 4.823, "c": 4.829}, "sites": [["Si", "2a", 0, 0.1114, 0], ["N", "2a", 0, 0.984, 0.3332], ["F", "2a", 0, 0.4399, 0.0243]], "relaxed_in": "r²SCAN+rVV10", "starting_structure": "a calculated one from the Alexandria database"}, "ground_state": {"method": "r²SCAN+rVV10", "program": "dft", "energy_above_hull_meV_per_atom": 13, "magnetic_order": "none"}, "notes_on_the_results": {"notes": ["The bands have a gap of 5.95 eV, against a gap of 5.95 eV without spin–orbit coupling.", "Within 0.3 eV of their top, the valence bands have maxima at the zone-boundary point k = (0, 0.5, 0) (one valley). Here k is in the reciprocal axes of the conventional cell. Valleys with a barrier of under 15 meV between them count as one.", "The highest power factor is sought among the dopings of 10¹⁷ to 10²¹ per cm³ that give the coefficient the carriers' own sign, and leave the Fermi level within 0.5 eV of the gap. At 600 and 900 K it is still rising at one of those limits.", "The remaining notes are on the crystal's structure and ground state.", "The crystal lies 13 meV per atom above another structure of this formula, one from our own calculations in space group Pca2_1."]}, "run_times": {"this_property": ["r²SCAN single point, 2 runs (6 atoms): 4 s (128 k-points) and 9 s (576 k-points) on 4 vCPUs (Intel Xeon).", "r²SCAN single point with band energies, 2 runs (6 atoms, 128 k-points): 5 s (bands at 4 k-points) and 11 s (bands at 141 k-points) on 4 vCPUs (Intel Xeon).", "r²SCAN+SOC single point with band energies, 3 runs (6 atoms, 128 k-points): from 9 s (bands at 116 k-points) to 12 s (bands at 170 k-points) on 16 vCPUs (Intel Xeon), summing to 32 s.", "BoltzTraP2, band interpolation and Boltzmann transport (6 atoms, 8 bands, 503 irreducible k-points): 11 s on 4 vCPUs (AMD EPYC).", "BoltzTraP2, band interpolation and search for valleys (6 atoms, 8 bands, 503 irreducible k-points): 9 s on 4 vCPUs (AMD EPYC).", "Together these used 12 vCPU-minutes."]}}